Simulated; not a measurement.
{"formula": "Zr6CN3", "space_group": "R3", "property": "surface energy and work function", "of": {"face": "(0 1 -1 2)", "terminations": ["2 Zr, with 2 N at 0.61 Å beneath it as cut", "2 Zr, with CN at 0.62 Å beneath it as cut"]}, "method": {"name": "r²SCAN on a slab", "program": "dft", "known_error": "In our r²SCAN tests, work functions were 0.2 eV too low on average and up to 0.7 (37 faces of 16 crystals), and five elements' mean surface energies within 21% of measurement; compounds' are untested."}, "notes": ["The surface stress is rough: in our test on one face of a metal, it went from 0.8 to 1.9 N/m with the mesh and the thickness.", "The cut breaks 39.7 Zr–Zr (3.22 to 3.36 Å), 8.5 Zr–N (2.27 to 2.28 Å) and 2.8 Zr–C (2.29 Å) bonds per nm², for the two new faces together.", "The slab's two sides differ, so its energy and stress are their means, and any pair of numbers is in the order of the terminations.", "The slab is bare and stoichiometric. A learned potential (PET-OMat) chose its cut and starting positions, from which r²SCAN relaxed it, with its middle held. A reconstruction may have been missed, and no other thickness was tried."], "values": {"mean_surface_energy_J_per_m2": 1.96, "work_function_eV": [3.02, 2.95], "mean_tensile_surface_stress_averaged_over_directions_N_per_m": 1.9, "outer_atoms_move_out_from_slab_middle_A": [{"Zr": -0.15}, {"Zr": -0.16}]}, "structure": {"cell": {"a": 5.675, "c": 15.818}, "sites": [["Zr", "9b", 0.0003, 0.674, 0], ["Zr", "9b", 0.0043, 0.3251, 0.4993], ["C", "3a", 0, 0, 0.0893], ["N", "3a", 0, 0, 0.4106], ["N", "3a", 0, 0, 0.588], ["N", "3a", 0, 0, 0.911]], "relaxed_in": "r²SCAN", "starting_structure": "a calculated one from the Alexandria database", "slab": {"atoms": 30, "thickness_A": 12.5, "surface_cell": {"a": 5.68, "b": 6.21, "gamma": 90.0}}}, "ground_state": {"method": "r²SCAN", "program": "dft", "energy_above_hull_meV_per_atom": 86, "magnetic_order": "none"}, "run_times": {"this_property": ["The learned potential PET-OMat, first guess at the structure, which DFT may not use (10 atoms): 7 s on 4 vCPUs (AMD EPYC).", "The learned potential PET-OMat, screening and relaxations of candidate slabs, 3 runs (at most 96 atoms): from 54 s (1 face) to 3.0 min (14 faces) on 16 vCPUs (AMD EPYC), summing to 5.2 min.", "r²SCAN relaxation in a fixed cell (30 atoms, 42 k-points, cell with vacuum, 7 steps): 94 s on 16 vCPUs (AMD EPYC).", "r²SCAN single point (30 atoms, 90 k-points, cell with vacuum): 1.8 min on 16 vCPUs (Intel Xeon).", "r²SCAN single point (10 atoms, 1,440 k-points): 4 s on one H100 GPU.", "r²SCAN relaxation in a fixed cell, 2 runs (cell with vacuum): 17 s (20 atoms, 49 k-points, 5 steps) and 3.1 min (70 atoms, 21 k-points, 6 steps) on 16 vCPUs (AMD EPYC).", "r²SCAN single point, 4 runs: from 14 s (20 atoms, 100 k-points, cell with vacuum) to 3.5 min (70 atoms, 40 k-points, cell with vacuum) on 16 vCPUs (AMD EPYC), summing to 5.2 min.", "Together these used 4.6 vCPU-hours and 4 s of an H100.", "These runs were for 3 cuts of its faces together."]}}